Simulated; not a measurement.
{"formula": "Mn(SeO3)2", "space_group": "P2_1/c", "property": "band gap", "method": {"name": "HSE06, without phonons or spin–orbit coupling", "program": "dft", "known_error": "In our tests on 44 magnetic insulators of 3d metals, HSE06 missed the measured gap, mostly an edge of absorption, by 0.7 eV on average, and was usually too wide."}, "notes": ["The least direct gap is taken within one spin.", "HSE06's band edges were sought on its k-mesh, at points where the ground state's bands lie at or near their edges, and where its own levels pointed to a narrower gap. So a place that symmetry doesn't fix is usually taken from those bands, and is only rough.", "Excitations within a partly filled d shell can absorb light far below this gap.", "Coordinates of k are in the reciprocal axes of the conventional cell.", "The remaining notes are on the crystal's structure and ground state.", "r²SCAN+U can choose the wrong magnetic order, or give one to a crystal that really has none."], "structure": {"cell": {"a": 5.076, "b": 6.805, "c": 8.816, "beta": 124.25}, "sites": [["Mn", "2a", 0, 0, 0], ["Se", "4e", 0.3132, 0.1735, 0.7993], ["O", "4e", 0.1948, 0.086, 0.2452], ["O", "4e", 0.2863, 0.7175, 0.5857], ["O", "4e", 0.2923, 0.1605, 0.9882]], "relaxed_in": "r²SCAN+U (U = 1.7 eV on Mn)", "starting_structure": "a calculated one from the Materials Project"}, "values": {"band_gap_eV": 3.03, "gap_type": "indirect", "valence_top_at": "near k = (0, 0.42, 0)", "conduction_bottom_at": "Γ", "least_direct_gap_eV": 3.12, "least_direct_gap_at": "Γ", "sizes_of_the_largest_moments_within_atomic_spheres_μB": {"Mn": 2.64}}, "ground_state": {"method": "r²SCAN+U", "program": "dft", "energy_above_hull_meV_per_atom": 0, "band_gap_eV": 2.01, "magnetic_order": "ferromagnetic"}, "notes_on_the_results": {"notes": ["Both edges belong to the majority spin."]}, "run_times": {"this_property": ["HSE06 single point with band energies (18 atoms, 36 k-points, bands at 5 k-points, spin-polarised): 2.3 min on 16 vCPUs (AMD EPYC)."]}}